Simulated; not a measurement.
{"formula": "Ba3Pt4Sn4", "space_group": "Immm", "property": "relaxed structure and formation energy", "method": {"name": "r²SCAN", "program": "our DFT code", "known_error": "On alloys and other crystals with few anions or none in our tests, it missed measured formation enthalpies by 0.05 eV per atom and volumes by 1.5% on average. Its competing phases and elements may have used any of our builds. Put on one zero, their energies agreed within 0.13 meV per atom in nine of ten, but about one magnetic run in fifty ended in another state."}, "notes": ["A learned potential took the relaxation's first steps, and DFT finished it. No distortion of lower symmetry was looked for, except any that an order of spins or orbitals brings, so the crystal may be unstable against one.", "The values with spin–orbit coupling rest on a further run, with no atom moved. All the others leave it out. In our tests on six compounds, our DFT code and VASP differed by 0.01 eV per atom on average in the coupling's effect on the formation energy.", "The hull is built from a list of measured and predicted phases of these elements, in the same method. Most of those were relaxed by a learned potential and then loosely by DFT, which in a few left the potential's cell as it was.", "In our tests the cohesive energies of 22 transition metals missed by 0.4 eV per atom on average, and a compound carries its elements' errors in proportion.", "The states at the Fermi level are averaged over about 0.1 eV.", "A label such as Ba1 counts that element's sites, in the structure's order.", "The formation energy is relative to bcc Ba, fcc Pt and grey Sn.", "Our list of phases has no other structure of this formula, so none was compared.", "r²SCAN puts grey tin, the reference for Sn, about 0.1 eV per atom too far below white tin, the metal (against the real difference in Mehl et al., arXiv:2010.07168). So a metal's formation energy can be about 0.1 eV too high for each Sn atom, as our fit to measured intermetallics also finds, with a wide scatter. That changes its energy above the hull only where elemental Sn is a competing phase."], "structure": {"cell": {"a": 4.677, "b": 4.89, "c": 26.583}, "sites": [["Ba", "2a", 0, 0, 0], ["Ba", "4j", 0.5, 0, 0.1494], ["Pt", "4i", 0, 0, 0.2459], ["Pt", "4j", 0.5, 0, 0.3973], ["Sn", "4i", 0, 0, 0.4464], ["Sn", "4j", 0.5, 0, 0.2966]], "relaxed_in": "r²SCAN", "before_relaxation": {"source": "a calculated one from the Alexandria database", "space_group": "Immm", "cell": {"a": 4.725, "b": 4.894, "c": 26.792}, "sites": [["Ba", "2a", 0, 0, 0], ["Ba", "4j", 0.5, 0, 0.1495], ["Pt", "4i", 0, 0, 0.2469], ["Pt", "4j", 0.5, 0, 0.398], ["Sn", "4i", 0, 0, 0.4464], ["Sn", "4j", 0.5, 0, 0.2972]]}}, "values": {"formation_energy_eV_per_atom": -0.839, "energy_above_hull_meV_per_atom": 81, "cohesive_energy_eV_per_atom": 4.65, "band_gap_eV": 0.0, "states_at_fermi_level_per_eV_per_atom": 0.5, "unenhanced_sommerfeld_coefficient_mJ_per_K2_per_mol_of_atoms": 1.18, "density_g_per_cm3": 9.11, "volume_Å3_per_atom": 27.63, "magnetic_order": "none", "formation_energy_with_spin_orbit_eV_per_atom": -0.806, "band_gap_with_spin_orbit_eV": 0.0, "states_at_fermi_level_with_spin_orbit_per_eV_per_atom": 0.52, "dimensions_of_bonding": 3, "is_polar": false, "nearest_neighbours_Å": {"Pt–Sn": 2.68, "Ba–Pt": 3.47}, "neighbours": {"Ba1": "4 Pt at 3.66 Å and 8 Sn at 3.67 Å", "Ba2": "8 Pt (2 at 3.47, 4 at 3.60 and 2 at 3.71 Å) and 6 Sn (2 at 3.53 and 4 at 3.68 Å) [1 more Sn at 3.91 Å]", "Pt1": "4 Sn (2 at 2.69 and 2 at 2.70 Å), 4 Pt at 3.39 Å and 4 Ba (2 at 3.47 and 2 at 3.71 Å)", "Pt2": "3 Sn at 2.68 Å and 6 Ba (4 at 3.60 and 2 at 3.66 Å)", "Sn1": "2 Pt at 2.68 Å, 1 Sn at 2.85 Å and 6 Ba (2 at 3.53 and 4 at 3.67 Å)", "Sn2": "5 Pt (1 at 2.68, 2 at 2.69 and 2 at 2.70 Å) and 4 Ba at 3.68 Å [1 more Ba at 3.91 Å]"}, "lowest_mixture_of_other_formulas": [{"formula": "BaPtSn", "space_group": "P2_13", "share_of_atoms": 0.545, "formation_energy_eV_per_atom": -0.963, "structure_is_by_analogy": true}, {"formula": "BaPt2Sn2", "space_group": "P2_1/m", "share_of_atoms": 0.455, "formation_energy_eV_per_atom": -0.869, "structure_is_from": "OQMD"}], "energy_above_that_mixture_meV_per_atom": 81}, "notes_on_the_results": {"notes": ["No lower state came from starting with parallel or opposed spins."]}, "run_times": {"relaxation_and_ground_state": ["The learned potential PET-MAD, first guess at the structure, which DFT may not use (11 atoms): 8 s on 4 vCPUs (AMD EPYC).", "Our DFT code, r²SCAN single point, 10 runs (11 atoms): from 14 s (120 k-points, light settings) to 65 s (120 k-points, spin-polarised, light settings) on 4 vCPUs (Intel Xeon), summing to 6.0 min.", "Our DFT code, r²SCAN single point, 2 runs (22 atoms, spin-polarised, light settings): 27 s (60 k-points) and 50 s (120 k-points) on 16 vCPUs (Intel Xeon).", "Our DFT code, r²SCAN relaxation (11 atoms, 128 k-points, 6 steps): 11 s on 16 vCPUs (AMD EPYC).", "Our DFT code, r²SCAN single point with band energies (11 atoms, 144 k-points, bands at 156 k-points): 29 s on 16 vCPUs (Intel Xeon).", "Our DFT code, r²SCAN single point with density of states (11 atoms, 72 k-points, 576-point k-mesh for the density of states): 14 s on 16 vCPUs (Intel Xeon).", "Our DFT code, r²SCAN+SOC single point with density of states (11 atoms, 72 k-points, 576-point k-mesh for the density of states): 53 s on 16 vCPUs (Intel Xeon).", "Together these used 73 vCPU-minutes."]}}